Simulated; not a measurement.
{"formula": "AmCm3Zr4O14", "space_group": "R-3m", "property": "relaxed structure and formation energy", "method": {"name": "r²SCAN", "program": "dft", "known_error": "On compounds of Pa to Cm in our tests, with or without rVV10, it missed over 50 measured formation enthalpies by 0.07 to 0.08 eV per atom and 147 volumes by 2.2% on average."}, "notes": ["DFT took every step of the relaxation. No distortion of lower symmetry was looked for, except any that an order of spins or orbitals brings, so the crystal may be unstable against one.", "The values with spin–orbit coupling rest on a further run, with no atom moved and the spins started along c. All the others leave it out. With Pa to Cm we haven't tested the coupling's effect on the formation energy against measurement, and it can differ much between functionals and between programs.", "The hull is built from a list of measured and predicted phases of these elements, in the same method. Most of those were relaxed by a learned potential and then loosely by DFT, which in a few left the potential's cell as it was.", "In our tests the cohesive energies of 22 transition metals missed by 0.4 eV per atom on average, and a compound carries its elements' errors in proportion.", "In our tests the cohesive energies of Th to Cm missed by up to 1 eV per atom.", "The density takes Am's mass number as 243.", "The density takes Cm's mass number as 247.", "A label such as Zr1 counts that element's sites, in the structure's order.", "Our list of phases has no other structure of this formula, so none was compared.", "Nearly all the compounds of Am and Cm from which the hull is built are copies of like elements' compounds, so a missing competing phase is likelier than usual.", "A partly filled 5f shell has several states in r²SCAN, and a calculation can end in one that is up to 0.1 eV per atom above the lowest, with another gap and another ranking of the magnetic orders. In our tests against measurement, r²SCAN bound trivalent americium too weakly, by about 0.8 eV for each Am atom, and tetravalent by 0.4. So it can make americium divalent where it really isn't.", "The moments on americium are the spins alone, without the orbital moment. In trivalent americium, the usual kind, the orbital moment cancels the spin, so americium may really have no moment.", "With spin–orbit coupling a gap in r²SCAN is usually too narrow, so it needn't be nearer the real one than the gap without.", "r²SCAN can choose the wrong magnetic order, or give one to a crystal that really has none."], "caution": "Some of these results are doubtful; see the notes after them.", "structure": {"cell": {"a": 7.549, "c": 18.478}, "sites": [["Am", "3a", 0, 0, 0], ["Cm", "9d", 0.5, 0, 0.5], ["Zr", "3b", 0, 0, 0.5], ["Zr", "9e", 0.5, 0, 0], ["O", "6c", 0, 0, 0.1245], ["O", "18h", 0.14, 0.86, 0.445], ["O", "18h", 0.1399, 0.8601, 0.6954]], "relaxed_in": "r²SCAN", "before_relaxation": {"source": "a guess, made by putting other elements into another crystal's structure, with its cell estimated from like compounds, by learned potentials and a fit to DFT's volumes", "space_group": "R-3m", "cell": {"a": 7.543, "c": 18.494}, "sites": [["Am", "3a", 0, 0, 0], ["Cm", "9d", 0.5, 0, 0.5], ["Zr", "3b", 0, 0, 0.5], ["Zr", "9e", 0.5, 0, 0], ["O", "6c", 0, 0, 0.1277], ["O", "18h", 0.141, 0.859, 0.4455], ["O", "18h", 0.1408, 0.8592, 0.6962]]}}, "values": {"formation_energy_eV_per_atom": -3.632, "energy_above_hull_meV_per_atom": 1, "cohesive_energy_eV_per_atom": 7.09, "band_gap_eV": 0.89, "gap_is_direct": false, "least_direct_gap_eV": 0.9, "density_g_per_cm3": 8.59, "volume_Å3_per_atom": 13.82, "magnetic_order": "ferrimagnetic", "kind_of_order_is_decided_in_this_method": false, "net_moment_μB_per_formula_unit": 1.0, "formation_energy_with_spin_orbit_eV_per_atom": -3.625, "band_gap_with_spin_orbit_eV": 0.76, "dimensions_of_bonding": 3, "is_polar": false, "nearest_neighbours_Å": {"Zr–O": 2.09, "Am–O": 2.3, "Cm–O": 2.31}, "neighbours": {"Am": "8 O (2 at 2.30 and 6 at 2.58 Å, the nearest two 180° apart)", "Cm": "8 O (2 at 2.31, 2 at 2.57 and 4 at 2.58 Å)", "Zr1 and Zr2": "6 O at 2.09 to 2.10 Å [ZrO₆ octahedron, angles 81 to 99°]", "O1": "1 Am at 2.30 Å and 3 Cm at 2.31 Å", "O2": "2 Zr at 2.09 Å (129° apart) and 2 Cm at 2.58 Å", "O3": "2 Zr at 2.10 Å (128° apart), 1 Cm at 2.57 Å and 1 Am at 2.58 Å"}, "shortest_distances_of_other_pairs_Å": {"Am–Cm": 3.77, "Cm–Zr": 3.77, "Zr–Zr": 3.77, "Am–Zr": 3.77, "Cm–Cm": 3.77}, "lowest_mixture_of_other_formulas": [{"formula": "Cm2Zr2O7", "space_group": "Fd-3m", "share_of_atoms": 0.75, "formation_energy_eV_per_atom": -3.662, "structure_is_by_analogy": true}, {"formula": "Am2Zr2O7", "space_group": "Fd-3m", "share_of_atoms": 0.25, "formation_energy_eV_per_atom": -3.545, "structure_is_by_analogy": true}], "energy_above_that_mixture_meV_per_atom": 1}, "notes_on_the_results": {"notes": ["Through its 8 O, Am shares edges with 6 Cm and 6 Zr. Through its 8 O, Cm shares edges with 2 Am, 4 Cm and 6 Zr. Through its 6 O, Zr1 shares edges with 6 Cm, and corners with 6 Zr (Zr–O–Zr 129°). Through its 6 O, Zr2 shares edges with 2 Am and 4 Cm, and corners with 6 Zr (Zr–O–Zr 128 to 129°).", "The formation energy is relative to distorted double hcp Am (antiferromagnetic in r²SCAN, unlike the real metal), antiferromagnetic distorted double hcp Cm, ω-Zr (lower in r²SCAN than its usual form) and O₂ molecules.", "The relaxed crystal is itself among the listed phases, one built by analogy with a form of La₃NdZr₄O₁₄.", "Americium and curium have no stable isotopes, so this crystal is radioactive.", "The magnetic order is undecided, since the lowest states are too close to rank with confidence.", "The gap depends on the order: in r²SCAN and on the same k-points, another state, with opposed spins and no net moment, has a gap that is 0.06 eV wider.", "The band gap is indirect, from a point near k = (0.24, 0.19, 0.05) to a point near k = (0.06, 0, 0.61). Both edges of the gap belong to the minority spin. The least direct gap within one spin lies at Γ. r²SCAN puts the filled 5f levels of americium too high and the empty ones too low, so the real gap may be much wider than r²SCAN's, as it was by 1.5 to 2 eV in our tests of three dioxides. Here k is in the reciprocal axes of the conventional cell.", "Spin–orbit coupling changes the gap by at most a third, and on average narrows the direct gaps by under a third of the least one, so the bands are taken not to be inverted by it."]}, "run_times": {"relaxation_and_ground_state": ["r²SCAN single point, 4 runs (22 atoms, spin-polarised): from 24 s (50 k-points, light settings) to 39 s (4×4×4 k-mesh, light settings) on 4 vCPUs, summing to 2.1 min.", "r²SCAN single point, 9 runs (spin-polarised): from 12 s (22 atoms, 50 k-points, light settings) to 1.7 min (44 atoms, 64 k-points) on 16 vCPUs, summing to 6.3 min.", "r²SCAN relaxation (22 atoms, 4×4×4 k-mesh, spin-polarised, 7 steps): 57 s on 16 vCPUs (AMD EPYC).", "r²SCAN single point with band energies, 3 runs (22 atoms, spin-polarised): from 38 s (50 k-points, bands at 19 k-points) to 2.4 min (128 k-points, bands at 136 k-points) on 16 vCPUs (Intel Xeon), summing to 4.1 min.", "r²SCAN+SOC single point with band energies, 2 runs (22 atoms, 50 k-points): 4.0 min (bands at 19 k-points) and 15 min (with a search for the band edges over many further k-points) on 16 vCPUs (Intel Xeon).", "Together these used 8.1 vCPU-hours."]}}